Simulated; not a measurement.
{"formula": "YAg5Zn2", "space_group": "Immm", "property": "orbital make-up of the electronic states", "method": {"name": "r²SCAN, with Löwdin's projections of the states", "program": "our DFT code", "known_error": "In our tests on 61 crystals, our DFT code and VASP agreed within 0.05 eV on a centre and 1 point on a share nine times in ten, but another choice of orbitals often changes a share by 10 to 60% of itself, and typically moves a centre by 0.1 eV, or by 0.3 for an early metal's d and 0.7 for a metal's p."}, "notes": ["Our DFT code projects the states on free atoms' orbitals, made orthogonal by Löwdin's method, and our own script averages over energy, so counts and shares are approximate.", "A shell's centre is the mean energy of the middle 80% of its filled states, over all its element's atoms, and its marks are the means around their 10% and 90% points. Its count includes its share of the bonds, so a formally empty shell has one too.", "In our tests against measurement (in arXiv:1505.05245 and arXiv:2007.11150), r²SCAN put the d states of Zn and Cd 1.6 to 3.2 eV too high.", "Energies are from the Fermi level, and states are counted down to −12 eV, or −17 for Y 4d and Zn 3d. A shell may have gaps between its marks, so its centre is a mean and needn't be a level. Weight in a distant band can pull a mark far out, and the centre too.", "Densities of states are of both spins, and are converged to about 5%, except beside narrow peaks and in dips. Those at the Fermi level are averaged over about 0.1 eV, so beside a steep edge they take in its tail.", "The d shell of Y is wide enough to take in part of the neighbours' states, so its weight in the filled states and at the Fermi level can be too high."], "caution": "Some of these results are doubtful; see the notes after them.", "values": {"filled_shells": {"Y 4d": {"electrons_per_atom": 2.3, "centre_eV": -1.88, "lower_mark_eV": -5.7, "upper_mark_eV": -0.2}, "Ag 4d": {"electrons_per_atom": 9.9, "centre_eV": -4.97, "lower_mark_eV": -6.2, "upper_mark_eV": -3.9}, "Zn 3d": {"electrons_per_atom": 10.0, "centre_eV": -7.62, "lower_mark_eV": -7.7, "upper_mark_eV": -6.8}}, "states_at_the_fermi_level_per_eV_per_atom": 0.36, "mean_states_per_eV_per_atom_in_ranges_from_the_fermi_level": {"−1.5 to 0 eV": 0.37, "−0.3 to 0 eV": 0.36, "0 to 0.3 eV": 0.37, "0 to 1.5 eV": 0.4}, "shares_at_the_fermi_level_percent": {"Y 4d": 35, "Ag 4d": 8, "the rest": 57}, "states_at_the_fermi_level_per_eV_per_atom_of_its_element": {"Y 4d": 1.01, "Ag 4d": 0.046, "Zn 3d": 0.006}}, "structure": {"cell": {"a": 3.794, "b": 7.827, "c": 10.083}, "sites": [["Y", "2a", 0, 0, 0], ["Ag", "2d", 0.5, 0, 0.5], ["Ag", "8l", 0, 0.1968, 0.3574], ["Zn", "4j", 0.5, 0, 0.2372]], "relaxed_in": "r²SCAN", "starting_structure": "a calculated one from the Alexandria database"}, "ground_state": {"method": "r²SCAN", "program": "our DFT code", "energy_above_hull_meV_per_atom": 81, "magnetic_order": "none"}, "notes_on_the_results": {"notes": ["Within 1.5 eV of the Fermi level the density of states, per eV and atom and averaged over about 0.1 eV, is highest (0.51) at −0.80 eV. Within 1.5 eV of the Fermi level it is lowest (0.25) at the lower end of that range.", "The rest of the states lies in shells that aren't named, such as most elements' outer s, or in no orbital, as between the atoms. At the Fermi level it is so large that the named shells are a poor description. Most metals' empty p shells aren't projected on, so their neighbours' counts and shares take in part of that weight."]}, "run_times": {"this_property": ["Our DFT code, r²SCAN single point with density of states (8 atoms, 10×10×10 k-mesh, 19×19×19 k-mesh for the density of states): 52 s on 16 vCPUs (AMD EPYC)."]}}